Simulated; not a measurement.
{"formula": "Mn4Ni5Zn", "space_group": "P4/mmm", "property": "magnetocrystalline anisotropy and orbital moments", "method": {"name": "r²SCAN with spin–orbit coupling, in the projected form, by second variation, summed by tetrahedra", "program": "dft", "known_error": "On 20 ferromagnetic metals in our tests, given their measured structures and orders, it had the measured easy direction for 16 and the anisotropy constant within a factor of two for 10, but another order can reverse its sign. r²SCAN has no unique form for spins that can tilt. On 60 random magnets with small cells, in the DFT code but with smearing, older PAW data and coarser k-meshes, the spin–orbit part in its multicollinear form, which we trust less, differed from the projected form's by a median of 21%, and had the other sign for 6. In the projected form, second variation came within 10% of self-consistent runs for 56 of the 58 of those that had both."}, "notes": ["These values belong to the calculated collinear order, which may well not be the real one, and another order would have others.", "The anisotropy is for 0 K, and includes the dipolar energy. We haven't tested the orbital moments against measurements.", "An element's sites are numbered as they come in the structure.", "The remaining notes are on the crystal's structure and ground state.", "r²SCAN can give a metal moments that are too large, or that the real one lacks, and can choose the wrong order.", "r²SCAN's large moments on Mn made several metals' volumes over 5% too large in our tests."], "caution": "The crystal's structure or ground state is in some doubt; see the notes after the results.", "structure": {"cell": {"a": 2.918, "c": 14.402}, "sites": [["Mn", "2g", 0, 0, 0.1014], ["Mn", "2g", 0, 0, 0.3043], ["Ni", "1c", 0.5, 0.5, 0], ["Ni", "2h", 0.5, 0.5, 0.2027], ["Ni", "2h", 0.5, 0.5, 0.4028], ["Zn", "1b", 0, 0, 0.5]], "relaxed_in": "r²SCAN", "starting_structure": "a calculated one from the Alexandria database"}, "values": {"anisotropy_constant_MJ_per_m3": -0.034, "anisotropy_energy_meV_per_magnetic_atom": -0.0029, "easy_plane_at_right_angles_to": "c", "direction_is_clear_of_the_k_point_error": true, "field_that_turns_it_out_of_the_plane_T": 0.045, "spin_magnetisation_T": 1.87, "orbital_moments_μB": {"spins along c": {"Mn1": 0.013, "Mn2": 0.014, "Ni1": 0.05, "Ni2": 0.05, "Ni3": 0.044}, "spins along a": {"Mn1": 0.013, "Mn2": 0.013, "Ni1": 0.051, "Ni2": 0.051, "Ni3": 0.04}}}, "ground_state": {"method": "r²SCAN", "program": "dft", "energy_above_hull_meV_per_atom": 6, "magnetic_order": "ferromagnetic", "kind_of_order_is_decided_in_this_method": false}, "notes_on_the_results": {"notes": ["Spin–orbit coupling is added to the collinear state by second variation. In r²SCAN the spin moments within atomic spheres are Mn1 3.78, Mn2 3.74, Ni1 1.04, Ni2 1.04, Ni3 0.75 μB. The magnetic atoms are taken to be those of Mn1, Mn2, Ni1, Ni2 and Ni3.", "The spins lie in the plane at right angles to c. Along c they cost 0.0029 meV per magnetic atom more, so K = −0.0338 MJ/m³, to within about 0.0125 from the k-points and how they are summed.", "In meV per magnetic atom, the energy along a less that along c is made of +0.0156 from spin–orbit coupling in second variation with smearing, +0.0021 from removing the smearing and −0.0206 from the dipolar fields between the atoms (without a sample's shape). Half the change in each element's spin–orbit energy is Mn +0.0066, Ni +0.0088, Zn +0.0002. That splits what two elements cause together equally between them, and would add up to the first part if second order were exact.", "Orbital moments are means over a site's atoms, projected on orthogonalised (Löwdin) atomic orbitals, in second variation, and positive where parallel to the atom's spin.", "As a magnet it has no easy axis, and so no magnetic hardness.", "The dipolar part is summed over the spin density of the run without spin–orbit coupling. It leaves out each atom's field on itself, taking an atom to be all the points that lie nearest to it.", "In its projected form, r²SCAN sees the spin density only along the direction that is being tested, so a tilt of the spins away from that direction has no exchange field.", "The finest k-mesh has 4,056 points. The directions' energies are summed on it by tetrahedra, which have no smearing but converge more slowly with the k-mesh. The density, the spin and orbital moments and the elements' shares have a Gaussian smearing of 0.1 eV. The PAW data and the cutoff, of 528 eV, are the defaults of the DFT code.", "The remaining notes are on the crystal's structure and ground state.", "The magnetic order is undecided, since the lowest states are too close to rank with confidence."]}, "run_times": {"this_property": ["r²SCAN single point (10 atoms, 507 k-points, spin-polarised): 26 s on 4 vCPUs (Intel Xeon).", "NumPy and SciPy, dipolar sum over the spin density: 6 s on 4 vCPUs (Intel Xeon).", "r²SCAN single point with force-theorem magnetic anisotropy, continued from the converged state (10 atoms, 507 k-points, 4,056-point k-mesh for the non-self-consistent bands, spin-polarised): 4.2 min on 4 vCPUs (Intel Xeon).", "Together these used 19 vCPU-minutes."]}}